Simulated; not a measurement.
{"formula": "SrAu4In6", "space_group": "I-42m", "property": "optical response and colour of a metal", "method": {"name": "r²SCAN", "program": "dft", "known_error": "In our tests on 21 metals, its reflectance near 633 nm missed the measured one by 4 percentage points in the median, but by 19 to 28 in copper, TiN and AuAl₂, and in an earlier test by 38 in VN."}, "notes": ["The spectrum is that of independent particles, without local fields or spin–orbit coupling. The free electrons' damping isn't calculated, but taken as 0.1 eV. The transitions between bands are smeared by 0.1 eV, and their lifetimes, which would smooth peaks and dips, are left out.", "A reflectance is a flat surface's at normal incidence, and the colour is that of its mirror reflection in daylight. They and ε are means over polarisations. The film is free-standing and has that mean ε, and the sunlight is AM1.5G. The sphere is far smaller than the wavelength, and a value for a range is a mean over photon energy.", "r²SCAN puts the filled d bands of Au too high, so any transitions from them begin too low, in a true metal by some tenths of an eV.", "The lowest plasmon is taken as the first energy at which ε₁ rises through zero with an ε₂ under 2, or under 5 if that zero is sharp. The strongest peak of energy loss can lie far higher. Over 8 eV ε₁ often grazes zero, so the plasmon can be many eV wide, and another zero could have counted. Its energy hasn't been tested against measurement."], "values": {"unscreened_plasma_energy_of_free_electrons_eV": 4.19, "least_unscreened_plasma_energy_over_polarisations_eV": 3.5, "polarisation_of_plasmon_and_onset": "across c", "lowest_plasmon_eV": 11.07, "interband_onset_eV": null, "reflectance_percent": {"450 nm": 69, "550 nm": 73, "633 nm": 73, "650 nm": 73}, "permittivity_at_633_nm": {"ε1": -16, "ε2": 21}, "interband_ε2": {"0.5 eV": 103, "0.75 eV": 65, "1 eV": 56, "1.25 eV": 38, "1.5 eV": 31, "2 eV": 20, "3 eV": 8.3, "5 eV": 3.0}, "plasmonic_quality_−ε1/ε2_at_633_nm": 0.78, "colour_CIELAB": {"L*": 88, "a*": -1, "b*": 3, "C*": 3}, "sunlight_absorbed_by_an_opaque_piece_percent": 26, "daylight_through_a_10_nm_film_percent": 22, "width_of_hyperbolic_range_eV": 0.0, "absorption_of_a_small_sphere_in_water_um2_per_um3": {"400 to 700 nm": 15, "700 to 1350 nm": 3.2}, "mean_interband_ε2_from_800_to_2500_nm": 54}, "structure": {"cell": {"a": 7.386, "c": 10.211}, "sites": [["Sr", "2a", 0, 0, 0], ["Au", "8i", 0.2109, 0.2109, 0.4057], ["In", "4c", 0, 0.5, 0], ["In", "8i", 0.1593, 0.1593, 0.6788]], "relaxed_in": "r²SCAN", "starting_structure": "a calculated one from the Alexandria database"}, "ground_state": {"method": "r²SCAN", "program": "dft", "energy_above_hull_meV_per_atom": 115, "magnetic_order": "none"}, "notes_on_the_results": {"notes": ["The free electrons' plasma energy is 4.19 eV (4.5 across c and 3.5 along c). The plasmon is given for light polarised across c, where the crystal conducts best. With the transitions between bands, the lowest plasmon lies at 11.07 eV, where that polarisation's ε₁ rises through zero and ε₂, with the free electrons' part, is 0.96.", "For light polarised across c, the ε₂ of the transitions between bands is already over 1 at 0.3 eV, the lowest energy that is looked at, so no onset is given. A clear window, in which it stays under 1 just above the plasmon, is looked for only where the plasmon lies under 5 eV.", "At 633 nm, depending on the polarisation, it reflects 75% across c and 68% along c, a contrast of 8 points by the unrounded values.", "Between 0.5 and 5 eV, a small sphere of it in water absorbs with its most prominent peak at 4.69 eV, where its cross-section for each volume is 153 μm² per μm³ and ε is −3.4 + 2.8i for the polarisation that absorbs most. The sphere's plasmon needs ε₁ near −3.5 and a small ε₂."]}, "run_times": {"this_property": ["r²SCAN single point with independent-particle optics (11 atoms, 6×6×6 k-mesh, 165 bands, k·p interpolation between the k-points): 2.7 min on 4 vCPUs (Intel Xeon)."]}}